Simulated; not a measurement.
{"formula": "C14H12Cl2N2O2Os", "space_group": "C2/c", "property": "orbital make-up of the electronic states", "method": {"name": "r²SCAN+rVV10, with Löwdin's projections of the states", "program": "our DFT code", "known_error": "In our tests on 61 crystals, our DFT code and VASP agreed within 0.05 eV on a centre and 1 point on a share nine times in ten, but another choice of orbitals often changes a share by 10 to 60% of itself, and typically moves a centre by 0.1 eV, or by 0.3 for an early metal's d and 0.7 for a metal's p."}, "notes": ["Our DFT code projects the states on free atoms' orbitals, made orthogonal by Löwdin's method, and our own script averages over energy, so counts and shares are approximate.", "A shell's centre is the mean energy of the middle 80% of its filled states, over all its element's atoms, and its marks are the means around their 10% and 90% points. Its count includes its share of the bonds, so a formally empty shell has one too.", "What a shell has below the lowest energy that is counted, as in the 2s bands of N, O and F, is left out, so its count can be short.", "Energies are from the valence-band top, and states are counted down to −12 eV. A shell may have gaps between its marks, so its centre is a mean and needn't be a level. Weight in a distant band can pull a mark far out, and the centre too.", "The shares of the highest filled and the lowest empty state are means over any states that are degenerate with them. Those within 0.3 eV can differ, since a flatter band nearby can outweigh that state.", "The rest of the states lies in shells that aren't named, such as most elements' outer s, or in no orbital, as between the atoms. Most metals' empty p shells aren't projected on, so their neighbours' counts and shares take in part of that weight.", "These states are calculated without spin–orbit coupling, which would split Os 5d.", "The remaining notes are on the crystal's structure and ground state.", "In a crystal of molecules, the gap in r²SCAN+rVV10 was typically 35 to 45% narrower than by G₀W₀ in our tests.", "With spin–orbit coupling a gap in r²SCAN+rVV10 is usually too narrow, so it needn't be nearer the real one than the gap without."], "structure": {"cell": {"a": 6.334, "b": 17.834, "c": 13.154, "beta": 100.94}, "sites": [["N", "8f", 0.2044, 0.0155, 0.2967], ["H", "8f", 0.0177, 0.4267, 0.6403], ["H", "8f", 0.0307, 0.2674, 0.102], ["H", "8f", 0.0463, 0.314, 0.987], ["H", "8f", 0.1225, 0.1696, 0.8161], ["H", "8f", 0.1812, 0.4625, 0.435], ["H", "8f", 0.1898, 0.3235, 0.4606], ["Os", "4e", 0, 0.1095, 0.25], ["C", "8f", 0.0177, 0.4559, 0.3928], ["C", "8f", 0.0151, 0.319, 0.4409], ["C", "8f", 0.0846, 0.3864, 0.1157], ["C", "8f", 0.0933, 0.4813, 0.65], ["C", "8f", 0.1084, 0.0525, 0.7812], ["C", "8f", 0.206, 0.1834, 0.2889], ["C", "8f", 0.2085, 0.1169, 0.8251], ["O", "8f", 0.1638, 0.2713, 0.6875], ["Cl", "8f", 0.081, 0.0994, 0.0785]], "relaxed_in": "r²SCAN+rVV10", "starting_structure": "a measured one from the Crystallography Open Database"}, "values": {"filled_shells": {"N 2p": {"electrons_per_atom": 3.4, "centre_eV": -5.31, "lower_mark_eV": -9.6, "upper_mark_eV": -2.0}, "H 1s": {"electrons_per_atom": 0.7, "centre_eV": -5.56, "lower_mark_eV": -9.4, "upper_mark_eV": -3.3}, "Os 5d": {"electrons_per_atom": 6.5, "centre_eV": -2.73, "lower_mark_eV": -7.7, "upper_mark_eV": 0.0}, "C 2p": {"electrons_per_atom": 2.6, "centre_eV": -5.24, "lower_mark_eV": -9.0, "upper_mark_eV": -1.9}, "O 2p": {"electrons_per_atom": 4.4, "centre_eV": -6.21, "lower_mark_eV": -8.9, "upper_mark_eV": -2.8}, "Cl 3p": {"electrons_per_atom": 5.5, "centre_eV": -1.91, "lower_mark_eV": -3.8, "upper_mark_eV": -0.2}}, "shares_within_0.3_eV_of_the_valence_band_top_percent": {"Cl 3p": 45, "Os 5d": 41, "C 2p": 7, "O 2p": 6, "the rest": 1}, "shares_within_0.3_eV_of_the_conduction_band_bottom_percent": {"C 2p": 71, "N 2p": 21, "H 1s": 2, "O 2p": 2, "Cl 3p": 1, "the rest": 4}, "shares_of_the_highest_filled_state_percent": {"Os 5d": 44, "Cl 3p": 42, "O 2p": 6, "C 2p": 5, "N 2p": 1, "the rest": 1}, "shares_of_the_lowest_empty_state_percent": {"C 2p": 69, "N 2p": 22, "H 1s": 3, "O 2p": 2, "Cl 3p": 1, "the rest": 3}}, "ground_state": {"method": "r²SCAN+rVV10", "program": "our DFT code", "energy_above_hull_meV_per_atom": 202, "magnetic_order": "none"}, "run_times": {"this_property": ["Our DFT code, r²SCAN+rVV10 single point with density of states (66 atoms, 75 k-points, 500-point k-mesh for the density of states): 2.7 min on 16 vCPUs (AMD EPYC)."]}}